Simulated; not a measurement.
{"formula": "MgBe2Te3", "space_group": "Cc", "property": "self-trapping of a carrier as a small polaron", "of": {"carrier": "electron"}, "method": {"name": "r²SCAN+rVV10 supercell at one k-point, searched from several distortions in PBEsol, with the carrier's self-interaction avoided by taking its energy from an orbital of the distorted, neutral cell and its forces from a run with a twentieth of it", "program": "VASP 6.6.1, with our DFT code for the permittivities", "known_error": "In 34 cases in oxides and halides, of which only three were free holes, it agreed with measurement on whether a carrier traps itself."}, "notes": ["A starting distortion around a single atom was calculated for Be, and for no other element.", "Only a few of the crystal's bonds and sites were distorted, so a trap elsewhere isn't ruled out.", "The values leave out spin–orbit coupling.", "The remaining notes are on the crystal's structure and ground state.", "The gap in r²SCAN+rVV10 is typically 20 to 30% too narrow, by our tests.", "With spin–orbit coupling a gap in r²SCAN+rVV10 is usually too narrow, so it needn't be nearer the real one than the gap without."], "structure": {"cell": {"a": 7.219, "b": 12.614, "c": 7.152, "beta": 108.58}, "sites": [["Mg", "4a", 0, 0.0862, 0], ["Be", "4a", 0.0011, 0.4165, 0.9937], ["Be", "4a", 0.497, 0.2427, 0.9929], ["Te", "4a", 0.3554, 0.3986, 0.0976], ["Te", "4a", 0.3602, 0.233, 0.6262], ["Te", "4a", 0.4034, 0.08, 0.1295]], "relaxed_in": "r²SCAN+rVV10", "starting_structure": "a calculated one from the Alexandria database"}, "values": {"trapping_energy_eV": 0.0}, "ground_state": {"method": "r²SCAN+rVV10", "program": "our DFT code", "energy_above_hull_meV_per_atom": 45, "magnetic_order": "none"}, "notes_on_the_results": {"notes": ["The supercell has 48 atoms, and its images lie 11.0 Å apart. In that cell, at one mean-value k-point, away from Γ, VASP relaxed three starting distortions with PBEsol, in which none bound the electron, and then the likeliest of them with r²SCAN+rVV10. In r²SCAN+rVV10, at that k-point, the undistorted cell's lowest empty orbital is 47% on Te, 47% on Be and 6% on Mg, counting only what lies within spheres about the atoms, which would miss much of it if it is s-like.", "No self-trapped electron was found. From the likeliest starting structure it spread too far to count as localised in both functionals, even when the forces that it exerts on the atoms were artificially increased. So the trapping energy is given as 0. A large polaron, wider than the cell, isn't ruled out."]}, "run_times": {"this_property": ["Our DFT code, r²SCAN single point, 2 runs (12 atoms): 15 s (36 k-points) and 30 s (135 k-points) on 4 vCPUs (AMD EPYC).", "Our DFT code, r²SCAN single point with band energies (12 atoms, 36 k-points, bands at 79 k-points): 15 s on 16 vCPUs (AMD EPYC).", "Our DFT code, r²SCAN single point with band energies, 2 runs (12 atoms, 36 k-points): 17 s (bands at 8 k-points) and 21 s (bands at 20 k-points) on 4 vCPUs (AMD EPYC).", "Our DFT code, r²SCAN DFPT Γ-point phonons, permittivity and Born charges with their ground state (12 atoms, 60 k-points, further k-points of its own for the field's response): 6.7 min on 4 vCPUs (Intel Xeon Platinum 8488C)."]}}